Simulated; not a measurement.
{"formula": "Cd2SiO4", "space_group": "Fddd", "property": "the elastic constants, and the bulk, shear and Young's moduli, in a hybrid", "method": {"name": "small strains in a hybrid, starting from the crystal as relaxed in B3LYP", "program": "dft", "run_in": "B3LYP", "as_run": ["The DFT code strained the relaxed crystal in B3LYP. Its stresses are corrected for a coarse k-mesh by runs of r²SCAN."], "by_quantity": ["bulk modulus: B3LYP, Hill's mean"], "in_general": "The crystal is strained slightly along each independent direction, in the hybrid that relaxed it and its own magnetic order. Each cell's atoms are relaxed on a coarse k-mesh, and r²SCAN's change of stress on a fine one corrects for that, except in a magnetic or correlated insulator, or where a strain nearly closes r²SCAN's gap. The moduli are Hill's means at 0 K. The DFT code relaxes the crystal and each strained cell's atoms, and gives the stresses. Our own scripts combine them and fit the constants."}, "notes": ["The DFT code strained the relaxed crystal in B3LYP. Its stresses are corrected for a coarse k-mesh by runs of r²SCAN."], "values": {"bulk_modulus_in_GPa": 114, "shear_modulus_in_GPa": 43, "Young's_modulus_in_GPa": 114}, "structure": {"origin_choice": 2, "cell": {"a": 6.116, "b": 10.025, "c": 11.866}, "sites": [["Cd", "16f", 0.125, 0.4386, 0.125], ["Si", "8a", 0.125, 0.125, 0.125], ["O", "32h", 0.029, 0.2731, 0.4488]], "relaxed_in": "B3LYP", "starting_structure": "a calculated one from the Materials Project"}, "notes_on_the_results": {"notes": ["Elastic constants in GPa (atoms relaxed under strains of about 1%, x along a and y in the plane of a and b): C₁₁ = 164, C₁₂ = 54.1, C₁₃ = 129, C₂₂ = 151, C₂₃ = 76.8, C₃₃ = 272, C₄₄ = 25.3, C₅₅ = 54.5, C₆₆ = 38.3.", "A polycrystal, by Hill's mean: bulk modulus 114 GPa, shear modulus 42.6 GPa, Young's modulus 114 GPa, Poisson's ratio 0.33.", "Held at B3LYP's lattice and not its own, and with its atoms relaxed, r²SCAN gives a bulk modulus of 106 GPa and a shear modulus of 41.7 GPa."]}, "run_times": {"this_calculation": ["r²SCAN relaxation in a fixed cell for the elastic constants, 7 runs (14 atoms, 5×5×5 k-mesh): from 8 s to 15 s (both of those: 4 steps) on 16 vCPUs, summing to 68 s.", "B3LYP relaxation in a fixed cell for the elastic constants, 6 runs (14 atoms, 32 k-points): from 15 s (3 steps) to 31 s (4 steps) on 16 vCPUs, summing to 1.9 min.", "r²SCAN single point for the elastic constants, 12 runs (14 atoms): from 4 s (32 k-points) to 12 s (5×5×5 k-mesh) on 4 vCPUs, summing to 91 s.", "Together these used 55 vCPU-minutes."]}}